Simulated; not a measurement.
{"formula": "Sr2RhSi", "space_group": "Amm2", "property": "Bader charges", "method": {"name": "r²SCAN, with Bader's analysis of the density", "program": "our DFT code", "known_error": "In our tests on over 100 crystals, our DFT code's and VASP's mean charges of an element differed by 0.01 e in the median, and by about 0.3 e at most, in perchlorates, where our DFT code's match a calculation with all the electrons."}, "notes": ["A Bader charge is not an oxidation state: in a salt it's usually smaller, and in an alloy it also counts how the atoms share the space.", "Our own script averages the atoms' charges, and gives any maximum of the density on a bond between two like atoms of a non-metal or metalloid to those atoms.", "Electrons between the atoms, as in an electride, count as an atom's unless the density has a maximum there."], "caution": "The crystal's structure or ground state is in some doubt; see the notes after the results.", "values": {"mean_charges_e": {"Sr": 1.29, "Rh": -1.88, "Si": -0.7}, "mean_basin_volumes_Å3": {"Sr": 22.1, "Rh": 36.5, "Si": 30.7}}, "structure": {"cell": {"a": 4.234, "b": 4.833, "c": 10.899}, "sites": [["Sr", "2a", 0, 0, 0], ["Sr", "2b", 0.5, 0, 0.2881], ["Rh", "2a", 0, 0, 0.6875], ["Si", "2b", 0.5, 0, 0.5976]], "relaxed_in": "r²SCAN", "starting_structure": "a calculated one from the Alexandria database"}, "ground_state": {"method": "r²SCAN", "program": "our DFT code", "energy_above_hull_meV_per_atom": 83, "magnetic_order": "none"}, "notes_on_the_results": {"notes": ["The remaining notes are on the crystal's structure and ground state.", "Another structure of this formula, one from Alexandria in space group R3m, lies 39 meV per atom below the crystal."]}, "run_times": {"this_property": ["Our DFT code, r²SCAN single point with Bader charges (4 atoms, 1,920 k-points): 21 s on 4 vCPUs (AMD EPYC)."]}}